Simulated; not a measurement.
{"formula": "Mg5CoO6", "space_group": "C2/m", "property": "magnetic ground state among collinear orders", "method": {"name": "r²SCAN+U (U = 2.3 eV on Co)", "program": "dft", "known_error": "On oxides and halides with a U in our tests, it told rightly whether a magnet has a net moment or is an antiferromagnet in 158 of 184, missed measured ordered moments by 0.3 μB on average, and gave an order to 10 of 11 that really have none. Its competing phases and elements may have used one too. Put on one zero, their energies agreed within 0.13 meV per atom in nine of ten, but about one magnetic run in fifty ended in another state."}, "notes": ["The moments are spins alone, and a site's is that within a sphere whose radius is about 0.4 of its atom's shortest bond.", "A label such as O1 counts that element's sites, in the structure's order.", "In our tests on oxides, the gap in r²SCAN with a U missed measured ones by 0.5 eV on average, and was about as often too wide as too narrow."], "caution": "Some of these results are doubtful; see the notes after them.", "values": {"magnetic_order": "antiferromagnetic", "kind_of_order_is_decided_in_this_method": true, "net_moment_μB_per_formula_unit": 0.0, "site_moments_μB": {"Co": [2.61, -2.61], "O1": [0.04, -0.04], "O2": [0.04, -0.04]}, "list_of_orders": [{"order": "the ground state's order (spins opposed in 1/4 of the Co–Co pairs at 5.16 Å and all at 5.96 Å)", "energy_meV_per_magnetic_atom": -0.7}, {"order": "spins opposed in 3/4 of the Co–Co pairs at 5.16 Å and all at 5.96 Å", "energy_meV_per_magnetic_atom": -0.6}, {"order": "spins opposed in half of the Co–Co pairs at 5.16 Å and all at 5.96 Å", "energy_meV_per_magnetic_atom": -0.5}, {"order": "spins opposed in half of the Co–Co pairs at 5.16 Å and none at 5.96 Å", "energy_meV_per_magnetic_atom": -0.1}, {"order": "parallel spins", "energy_meV_per_magnetic_atom": 0}]}, "structure": {"cell": {"a": 5.159, "b": 8.944, "c": 5.165, "beta": 109.53}, "sites": [["Mg", "2a", 0, 0, 0], ["Mg", "4g", 0, 0.3346, 0], ["Mg", "4h", 0, 0.1674, 0.5], ["Co", "2d", 0, 0.5, 0.5], ["O", "4i", 0.2467, 0, 0.7537], ["O", "8j", 0.2473, 0.1688, 0.2478]], "relaxed_in": "r²SCAN+U (U = 2.3 eV on Co)", "starting_structure": "a calculated one from the Alexandria database"}, "ground_state": {"method": "r²SCAN+U", "program": "dft", "energy_above_hull_meV_per_atom": 2}, "notes_on_the_results": {"notes": ["By their coarse meshes of k-points, the list's energies can be several meV off.", "The lowest orders that were compared lie within 1 meV per magnetic atom of each other, so in this method the crystal would order only below about 10 K, if at all, unless other pairs of spins couple more strongly.", "Spins are opposed in 1/4 of the Co–Co pairs at 5.16 Å and in all at 5.96 Å. The spins form alternating (001) layers, 4.9 Å apart.", "This is the lowest state found from seven collinear starts. The list's distances and energies, per Co, are from rougher runs with fewer k-points, on the structure relaxed from parallel spins. With the full k-points, and relaxed only where that promised a gain, this state lies 0.7 meV per Co below parallel spins. Relaxing this order promised next to no gain, so its structure is the one to which the parallel start relaxed. The list leaves out further states, from +0.2 up.", "The electrons with a U may settle in several states, and this is the lowest that a search found in this cell."]}}